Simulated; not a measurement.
{"formula": "Au2O3", "space_group": "Fdd2", "property": "surface energy and band edges", "of": {"face": "(0 1 0)", "termination": "O, with Au at 0.47 Å beneath it as cut"}, "method": {"name": "r²SCAN on a slab, with HSE06 for the band edges that are marked so", "program": "dft", "known_error": "In our tests on ten faces, ionisation energies were on average 0.4 eV off in HSE06 and 0.8 in r²SCAN, and up to 1.1 and 1.7 too low (MgO), and seven faces' affinities 0.3 and 0.4 eV off on average, and up to 0.9 and 1.2; the surface energy is untested."}, "notes": ["The band edges are the crystal's own, and leave out the face's states in the gap.", "The cut breaks 9.7 Au–O (2.03 Å) bonds per nm², besides 9.7 Au–O (2.92 Å) contacts, for the two new faces together.", "The slab is bare and stoichiometric. A learned potential (PET-OMat) chose its cut and starting positions, from which r²SCAN relaxed it, with its middle held. A reconstruction may have been missed.", "The values leave out spin–orbit coupling.", "The remaining notes are on the crystal's structure and ground state.", "In our tests on compounds of Rh, Ir, Pd, Pt or Au with oxygen or a halogen, the gap in r²SCAN was typically 30 to 50% narrower than HSE06's, which may itself be too wide."], "values": {"surface_energy_J_per_m2": 1.44, "ionisation_energy_eV": 6.72, "electron_affinity_eV": 5.42, "ionisation_energy_hse06_eV": 7.44, "electron_affinity_hse06_eV": 4.92, "gap_at_face_eV": 0.53, "empty_surface_states_below_conduction_bottom_eV": 0.77, "tensile_surface_stress_averaged_over_directions_N_per_m": 0.5, "outer_atoms_move_out_from_slab_middle_A": {"O": -0.07}}, "structure": {"cell": {"a": 10.539, "b": 12.871, "c": 3.907}, "sites": [["Au", "16b", 0.1168, 0.2045, 0], ["O", "8a", 0, 0, 0.0648], ["O", "16b", 0.0188, 0.3321, 0.1348]], "relaxed_in": "r²SCAN", "starting_structure": "a measured one from the Crystallography Open Database", "slab": {"atoms": 30, "thickness_A": 19.3, "surface_cell": {"a": 3.91, "b": 5.62, "gamma": 110.3}}}, "ground_state": {"method": "r²SCAN", "program": "dft", "energy_above_hull_meV_per_atom": 0, "magnetic_order": "none"}, "run_times": {"this_property": ["The learned potential PET-OMat, first guess at the structure, which DFT may not use (10 atoms): 11 s on 4 vCPUs (AMD EPYC).", "The learned potential PET-OMat, screening and relaxations of candidate slabs, 3 runs (at most 128 atoms): from 42 s (1 face) to 7.6 min (13 faces) on 16 vCPUs, summing to 11 min.", "r²SCAN single point, 13 runs: from 22 s (50 atoms, 12 k-points, cell with vacuum) to 5.8 min (90 atoms, 50 k-points, cell with vacuum) on 16 vCPUs (AMD EPYC), summing to 22 min.", "r²SCAN single point, 6 runs: from 11 s (10 atoms, 84 k-points) to 36 s (20 atoms, 40 k-points, cell with vacuum) on 4 vCPUs (AMD EPYC), summing to 2.4 min.", "r²SCAN relaxation in a fixed cell (30 atoms, 9 k-points, cell with vacuum, 7 steps): 19 s on 16 vCPUs (AMD EPYC).", "r²SCAN single point, 3 runs: from 23 s (10 atoms, 285 k-points) to 2.0 min (30 atoms, 25 k-points, cell with vacuum) on 4 vCPUs (Intel Xeon), summing to 3.2 min.", "r²SCAN relaxation in a fixed cell, 8 runs (cell with vacuum): from 12 s (20 atoms, 15 k-points, 5 steps) to 7.1 min (90 atoms, 21 k-points, 10 steps) on 16 vCPUs (AMD EPYC), summing to 14 min.", "r²SCAN single point with band energies, 3 runs (cell with vacuum): from 44 s (30 atoms, 40 k-points, bands at 46 k-points) to 2.6 min (90 atoms, 15 k-points, bands at 18 k-points) on 16 vCPUs (AMD EPYC), summing to 4.6 min.", "r²SCAN single point with band energies, 2 runs (10 atoms, bands at 1 k-point): 7 s (81 k-points) and 9 s (162 k-points) on 4 vCPUs (AMD EPYC).", "HSE06 single point with band energies (10 atoms, 162 k-points, bands at 3 k-points): 34 s on 16 vCPUs (AMD EPYC).", "HSE06 single point, 4 runs (cell with vacuum): from 49 s (20 atoms, 15 k-points) to 7.5 min (60 atoms, 8 k-points) on 16 vCPUs (AMD EPYC), summing to 13 min.", "Together these used 18 vCPU-hours.", "These runs were for 4 cuts of its faces together."]}}